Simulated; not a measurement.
{"formula": "La2Pt", "space_group": "Pnma", "property": "Bader charges", "method": {"name": "r²SCAN, with Bader's analysis of the density", "program": "our DFT code", "known_error": "In our tests on over 100 crystals, our DFT code's and VASP's mean charges of an element differed by 0.01 e in the median, and by about 0.3 e at most, in perchlorates, where our DFT code's match a calculation with all the electrons."}, "notes": ["Sites are numbered by element in the order of the structure's list, and are given only where an element's atoms differ by 0.05 e or more.", "A Bader charge is not an oxidation state: in a salt it's usually smaller, and in an alloy it also counts how the atoms share the space.", "Our own script averages the atoms' charges, and gives any maximum of the density on a bond between two like atoms of a non-metal or metalloid to those atoms.", "Electrons between the atoms, as in an electride, count as an atom's unless the density has a maximum there.", "The values leave out spin–orbit coupling."], "structure": {"cell": {"a": 7.406, "b": 5.092, "c": 9.209}, "sites": [["La", "4c", 0.0025, 0.25, 0.1648], ["La", "4c", 0.3562, 0.25, 0.903], ["Pt", "4c", 0.2583, 0.25, 0.5772]], "relaxed_in": "r²SCAN", "starting_structure": "a calculated one from the Open Quantum Materials Database"}, "values": {"mean_charges_e": {"La": 1.15, "Pt": -2.31}, "charges_of_unlike_sites_e": {"La1": 1.12, "La2": 1.18}, "mean_basin_volumes_Å3": {"La": 25.4, "Pt": 36.0}}, "ground_state": {"method": "r²SCAN", "program": "our DFT code", "energy_above_hull_meV_per_atom": 16, "magnetic_order": "none"}, "run_times": {"this_property": ["Our DFT code, r²SCAN single point with Bader charges (12 atoms, 280 k-points): 18 s on 16 vCPUs (AMD EPYC)."]}}